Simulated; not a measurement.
{"formula": "Fe2Rh3Si", "space_group": "Cmmm", "property": "magnetic moments under pressure", "method": {"name": "r²SCAN, from cells of slightly less and more volume with the shape and atoms relaxed, at 0 K", "program": "dft", "known_error": "In our tests of r²SCAN on three strongly magnetic metals, the net moment's fall with pressure was within 12% of the measured one in two of them, but three times too small in YFe₂, and in 29 crystals whose d ln m/d ln V was 1 or more, another meta-GGA found no magnetic order in half, and typically differed by a factor of two in the rest."}, "notes": ["The remaining notes are on the crystal's structure and ground state.", "r²SCAN puts the magnetic metals Cr, Fe and Co too low in energy beside many of their compounds, so one that has been made can seem unstable, most of all where that element is among its competing phases.", "r²SCAN can give a metal moments that are too large, or that the real one lacks, and can choose the wrong order."], "structure": {"cell": {"a": 4.037, "b": 12.145, "c": 6.406}, "sites": [["Fe", "2a", 0, 0, 0], ["Fe", "2d", 0, 0, 0.5], ["Fe", "4i", 0, 0.3329, 0], ["Rh", "4l", 0, 0.5, 0.2635], ["Rh", "8n", 0, 0.1698, 0.2728], ["Si", "4j", 0, 0.3381, 0.5]], "relaxed_in": "r²SCAN", "starting_structure": "a calculated one from the Alexandria database"}, "values": {"log_moment_slope_with_log_volume": 0.49, "hydrostatic_bulk_modulus_GPa": 217}, "ground_state": {"method": "r²SCAN", "program": "dft", "energy_above_hull_meV_per_atom": 35, "magnetic_order": "ferromagnetic"}, "notes_on_the_results": {"notes": ["With 2% less and more volume (steps of 0.02 in ln V), and the shape and atoms relaxed, in the same magnetic order, the pressure changes by +4.53 and −4.15 GPa, which is a bulk modulus of 217 GPa. Each 1% of volume changes a by 0.32%, b by 0.34% and c by 0.35%.", "The integral of the spin density's size, which is 1.48 μB per atom, changes by −1.04% when squeezed and by +0.90% when stretched, so d ln m/d ln V is 0.49. The net moment changes by −0.078 and +0.064 μB per formula unit."]}, "run_times": {"this_property": ["r²SCAN relaxation in a fixed cell, 6 runs (12 atoms, 540 k-points, spin-polarised): from 31 s (2 steps) to 87 s (3 steps) on 16 vCPUs (Intel Xeon), summing to 5.6 min."]}}